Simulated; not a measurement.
{"formula": "BaCu2SnSeS3", "space_group": "P1", "property": "lattice thermal conductivity", "of": {"temperature_K": 600}, "method": {"name": "the phonons' Boltzmann equation with three-phonon, four-phonon and isotope scattering, and wave-like tunnelling between branches, on forces from r²SCAN+rVV10", "program": "The DFT code, phono3py 4.13 and FourPhonon 1.3, with our own scripts for the force constants", "known_error": "In our tests near 300 K, some in PBEsol, crystals that were too anharmonic for this method or had imaginary modes came out at 0.3 to 4 times the measured value."}, "notes": ["Se and S are ordered here on sites with like surroundings, over which a real sample may mix them at random. The conductivity is the ordered model's. Scattering by disorder is left out, so the disordered alloy's may be several times lower, above all where it mixes unlike masses.", "An element's sites are numbered in the order in which the structure lists them.", "Wavevectors q are in the reciprocal axes of the conventional cell.", "The values leave out spin–orbit coupling.", "The remaining notes are on the crystal's structure and ground state.", "r²SCAN+rVV10 puts Cu's and Ag's filled d levels too high, so such a compound's gap is typically 0.6 to 1.1 eV too narrow, and can close."], "caution": "Some of these results are doubtful; see the notes after them.", "values": {"conductivity_W_per_m_K": null}, "structure": {"cell": {"a": 6.273, "b": 6.442, "c": 6.338, "alpha": 60.68, "beta": 60.45, "gamma": 79.04}, "sites": [["Ba", "1a", 0, 0, 0], ["Cu", "1a", 0.1981, 0.6132, 0.6552], ["Cu", "1a", 0.7738, 0.3732, 0.4918], ["Sn", "1a", 0.4936, 0.4932, 0.0094], ["Se", "1a", 0.4927, 0.8483, 0.5853], ["S", "1a", 0.1379, 0.4909, 0.4174], ["S", "1a", 0.5048, 0.1598, 0.9288], ["S", "1a", 0.8502, 0.4955, 0.0648]], "relaxed_in": "r²SCAN+rVV10", "starting_structure": "a calculated one from the Open Quantum Materials Database"}, "ground_state": {"method": "r²SCAN+rVV10", "program": "dft", "energy_above_hull_meV_per_atom": 34, "magnetic_order": "none"}, "notes_on_the_results": {"notes": ["The conductivity isn't settled, since in displacements as large as thermal motion's at 600 K the cubic forces are 32.2% of the harmonic ones, and we trust force constants of the lattice at rest only up to 30%. Its phonons' widths are on average 7.8% of their frequencies. The fitted force constants give no imaginary phonon.", "The solution itself came to 0.66 W/(m K), as a mean over directions. That and the figures below may be far off, and count as no values. In our tests, crystals that were too anharmonic mostly came out at 0.4 to 0.9 times their measured conductivities, but CuI at 4 times. The force constants were fitted to the forces in 296 randomly displaced supercells, with Born charges found by perturbation theory with r²SCAN.", "By direction, the solution came to 0.67 W/(m K) along a, 0.52 along b and 0.83 along c, and its principal values are 0.44, 0.67 and 0.86. The lowest lies 3° from the normal to a and c.", "The heat capacity is 1.68 MJ/(m³ K). In displacements as large as classical thermal motion's, the cubic forces are 32% of the harmonic ones. The strongest bonds set that figure, which says little of a loosely held atom. Over all the modes, most of which carry little heat, the phonons' widths are on average 7.8% of their frequencies, and would be 5.0% without four-phonon scattering. Four-phonon collisions make 16% of the scattering of those that carry the heat.", "Half of the heat is carried by phonons below 32 cm⁻¹, and nine tenths below 74, in a spectrum that reaches 374 and whose widest gap runs from 241 to 279. Half is carried by free paths of over 9.6 nm, in modes that hold 0.65% of the heat capacity. Half is carried by phonons that are faster than 1.8 km/s, and half by those that live longer than 5.0 ps. These medians follow whichever modes still carry the heat, so more scattering can raise them.", "By frequency, in steps of 20 cm⁻¹ from zero, the shares of the heat are 22, 42, 20, 7, 4 and 1%, with 4% above 120. By branch, counted from the lowest at each wavevector, the first 6 carry 23, 31, 27, 4, 2 and 2%, and the other 18 together 10%.", "These are the 8 modes with the largest shares of the heat on this mesh of 1,331 wavevectors, each with its number of equivalent wavevectors, its frequency, speed and lifetime, and their joint share: branch 3 at q = (0, 0, 1/11), ×2, 28 cm⁻¹, 4.4 km/s, 13 ps, 2.9%; branch 3 at q = (0, 1/11, 1/11), ×2, 25 cm⁻¹, 4.2 km/s, 12 ps, 2.5%; branch 3 at q = (1/11, 0, 1/11), ×2, 24 cm⁻¹, 4.0 km/s, 12 ps, 2.4%; branch 3 at q = (1/11, 1/11, 1/11), ×2, 27 cm⁻¹, 4.2 km/s, 11 ps, 2.2%; branch 2 at q = (1/11, 0, 0), ×2, 13 cm⁻¹, 2.5 km/s, 28 ps, 2.0%; branch 3 at q = (0, 1/11, 0), ×2, 17 cm⁻¹, 3.1 km/s, 18 ps, 2.0%; branch 2 at q = (0, 1/11, 1/11), ×2, 13 cm⁻¹, 2.2 km/s, 23 ps, 1.3%; branch 1 at q = (0, 1/11, 0), ×2, 8 cm⁻¹, 1.6 km/s, 46 ps, 1.3%. The modes nearest Γ also stand for the longer waves that the mesh misses, so their shares, and those of the lowest frequencies, depend on the mesh. The four-phonon rates are sampled at random, so the lifetime and share of a mode that is scattered mostly that way can be far off.", "It would be 16% higher without four-phonon scattering, the same with one isotope of each element, and 1% lower by relaxation times, which treat every collision as resisting the flow. Tunnelling between modes gives 25% of it, or 0.16 W/(m K), which is left out of the shares of the heat above. Our own correction for the longest sound waves, which phono3py's mesh samples poorly, gives 11% of the conductivity. In grains of 100 nm, whose walls scatter every phonon, it is 0.58 W/(m K), or 88% as much. That includes 0.17 W/(m K) of tunnelling, which was calculated again with the walls' scattering added to the modes' widths. Of the heat in those grains, tunnelling aside, half is carried below 36 cm⁻¹ and nine tenths below 81, and the lowest three branches carry 77%. With tunnelling, the conductivity within such a grain is 0.60 W/(m K) along a, 0.45 along b and 0.72 along c. Tunnelling isn't calculated again for the mean values without four-phonon scattering and with one isotope of each element, but is held at 0.16 W/(m K).", "By the fitted force constants, the lowest optical mode at Γ is 47 cm⁻¹, with 49% of its kinetic energy on Ba and 27% on Cu (14% on Cu2 and 12% on Cu1); and the lowest mode of the waves that double the cell, at q = (1/2, 1/2, 1/2), is 30 cm⁻¹, with 37% of its kinetic energy on Ba, 29% on Cu (17% on Cu2 and 12% on Cu1), 14% on Sn and 13% on S. Under 40 cm⁻¹ the fit can be off by tens of cm⁻¹, and can hide a weak instability. A mode can be low because its atoms are heavy, so these shares needn't show which atom is held most loosely.", "At 600 K its phonons are strongly damped. Heat then also shifts their frequencies, which is left out, and can change the value by a third or more.", "A separate calculation of its harmonic spectrum, by frozen waves, found no imaginary mode at its own wavevectors.", "The remaining notes are on the crystal's structure and ground state.", "The crystal's relaxation moved far from the starting structure."]}, "run_times": {"this_property": ["Drawing of randomly displaced supercells: 2 s on 4 vCPUs (AMD EPYC).", "r²SCAN+rVV10 single point, 220 runs: from 5 s (32 atoms, 2×2×2 k-mesh) to 30 s (40 atoms, 3×3×3 k-mesh) on 16 vCPUs, summing to 34 min.", "r²SCAN+rVV10 single point, 80 runs (24 atoms): from 11 s (9 k-points) to 24 s (12 k-points) on 4 vCPUs, summing to 22 min.", "r²SCAN DFPT permittivity and Born charges with their ground state (8 atoms, 5×5×5 k-mesh, further k-points of its own for the field's response): 1.9 min on 16 vCPUs (AMD EPYC).", "phono3py and FourPhonon, phonon Boltzmann transport with three-phonon scattering and randomly sampled four-phonon processes, after a fit of force constants to given forces (8 atoms, 1,331 three-phonon q-points): 12 min on 16 vCPUs (AMD EPYC).", "Together these used 14 vCPU-hours."]}}